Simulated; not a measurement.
{"formula": "MnRh5B2", "space_group": "Immm", "property": "Bader charges", "method": {"name": "r²SCAN, with Bader's analysis of the density", "program": "our DFT code", "known_error": "In our tests on over 100 crystals, our DFT code's and VASP's mean charges of an element differed by 0.01 e in the median, and by about 0.3 e at most, in perchlorates, where our DFT code's match a calculation with all the electrons."}, "notes": ["Sites are numbered by element in the order of the structure's list, and are given only where an element's atoms differ by 0.05 e or more.", "A Bader charge is not an oxidation state: in a salt it's usually smaller, and in an alloy it also counts how the atoms share the space.", "Our own script averages the atoms' charges, and gives any maximum of the density on a bond between two like atoms of a non-metal or metalloid to those atoms.", "Electrons between the atoms, as in an electride, count as an atom's unless the density has a maximum there.", "The remaining notes are on the crystal's structure and ground state.", "r²SCAN can give a metal moments that are too large, or that the real one lacks, and can choose the wrong order."], "caution": "The crystal's structure or ground state is in some doubt; see the notes after the results.", "structure": {"cell": {"a": 2.843, "b": 5.54, "c": 12.459}, "sites": [["Mn", "2a", 0, 0, 0], ["Rh", "2d", 0.5, 0, 0.5], ["Rh", "8l", 0, 0.2473, 0.3462], ["B", "4j", 0.5, 0, 0.2842]], "relaxed_in": "r²SCAN", "starting_structure": "a calculated one from the Alexandria database"}, "values": {"mean_charges_e": {"Mn": 0.8, "Rh": -0.25, "B": 0.22}, "charges_of_unlike_sites_e": {"Rh1": -0.14, "Rh2": -0.28}, "mean_basin_volumes_Å3": {"Mn": 11.4, "Rh": 14.9, "B": 6.2}}, "ground_state": {"method": "r²SCAN", "program": "our DFT code", "energy_above_hull_meV_per_atom": 28, "magnetic_order": "antiferromagnetic"}, "notes_on_the_results": {"notes": ["The remaining notes are on the crystal's structure and ground state.", "In its magnetic order, a distortion shifts atoms by up to 0.02 Å, which is averaged out in the structure that is given."]}, "run_times": {"this_property": ["Our DFT code, r²SCAN single point with Bader charges (32 atoms, 240 k-points, spin-polarised): 2.5 min on 16 vCPUs (AMD EPYC)."]}}